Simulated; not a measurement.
{"molecule": "RuO(OH)", "what": "How hydroxooxoruthenium ionises, takes up an electron and breaks into ions, in the gas", "formula": "HO2Ru", "ligands": {"OH": "hydroxo"}, "about": "Each species is calculated as one molecule in vacuum, in its lowest form found. Molecules are chosen to fill series, and some have never been made.", "series": ["The ions of MO(OH), in the gas", "The ions of Ru(O)X, in the gas", "The ions of RuOₙ(OH), in the gas", "The ions of RuO(OH)ₙ, in the gas", "Ions by the loss of O from MO(OH), in the gas", "Ions by the loss of O from Ru(O)X, in the gas", "Ions by the loss of O from RuO(OH)ₙ, in the gas", "Ions by the loss of OH from MO(OH), in the gas", "Ions by the loss of X from Ru(O)X, in the gas", "Ions by the loss of OH from RuOₙ(OH), in the gas"], "method": {"program": "PySCF 2.15.1, with density fitting. Our own code converges most of its orbitals, by direct minimisation, moves the atoms, and does some of its sums in a faster order.", "structures": "Relaxed in ωB97X-D3(BJ) and def2-TZVP (def2-SVP on C and H past 12 atoms), with core potentials beyond Kr, and with diffuse s and p functions for an anion. Differences of its forces gave the harmonic vibrations. Hirshfeld's charges and spins rest on spherical, spin-restricted Hartree–Fock atoms in their ground configurations, with fractional fillings.", "search": "A neutral's shapes, conformers and spins were searched with the learned potential OrbMol-v2, and then with DFT. Each ion was relaxed in its likely spins, first in def2-SVP, from the neutral's structure, from forms that the potential proposed and, with up to 8 atoms, from stretched and bent ones. It's the lowest form that any start reached, even if its bonds changed. Other isomers weren't searched for, and may lie lower.", "energies": "Differences of single points on those structures, with all electrons and scalar relativity (X2C), in x2c-TZVPPall with diffuse s, p and d functions (on H, x2c-TZVPall with a diffuse s). Each electronic state is the lowest found in ωB97X-D3(BJ), and the other methods start from it. Open shells are unrestricted, and so is a singlet where that was found to lower it. The main method is ωB97M-V, whose VV10 term is added after convergence, and B2GP-PLYP is a double hybrid. Each species has the spin that is lowest in ωB97M-V, unless all three other functionals put another lower. PBE0, and r²SCAN more so, tend to spread a hole or an extra electron too widely, which makes such ions too stable. An anion counts only if it holds its electron, in ωB97M-V and at its own structure, since the energy of one that doesn't depends on the basis.", "CCSD(T)": "On BHandHLYP's determinant of the same state, in x2c-QZVPPall with diffuse s to f functions (on H, x2c-TZVPPall with diffuse s and p). The empty orbitals are cut to the natural ones with fillings over about 10⁻⁴, and MP2 adds the rest. The valence is correlated, with the outer core of groups 1 to 12 and the filled d shell of groups 13 and 14. It isn't extrapolated to a complete basis.", "shared_terms": "Every method's value includes the same spin–orbit shift, from two-component X2C with Boettger's screening, in a split-valence basis, with 30% exact and 70% non-collinear Slater exchange, whose spin part is scaled where a transition metal's spin would otherwise change. In tests that scaling itself lowered a state by up to 0.14 eV (2% of an ionisation energy), and which states had it isn't recorded. The shift can also miss much of a degenerate level's lowering, which matters most in small radicals of heavy metals. Adiabatic values and thresholds are for 0 K, with the same unscaled zero-point energies. Vertical ones have none. An affinity is positive where the anion lies below the neutral.", "neutrals_whose_search_was_refined_in_PBE0-D3(BJ)_in_dft": ["RuO", "OH"]}, "checks_against_measurements": ["On 24 measured vertical ionisation energies of transition metals' compounds (d⁰ and d¹⁰ halides and oxides, metallocenes and two carbonyls), ωB97M-V is off by a mean of 0.22 eV (2.3%), which passes the limit of 5% that was set beforehand, as do its trends. It had no case like this one, so this counts as unchecked.", "On 23 measured adiabatic ionisation energies of transition metals' compounds (small oxides, carbonyls, Cp compounds and three monofluorides), ωB97M-V is off by a mean of 0.22 eV (2.9%), which passes the limit of 5% that was set beforehand, as do its trends. It had no case like this one, so this counts as unchecked.", "On 36 measured adiabatic electron affinities of transition metals' compounds (mostly oxides and carbonyls, with only two halides), ωB97M-V is off by a mean of 0.20 eV (9.8%), which passes the limit of 12% that was set beforehand, as do its trends. It had no case like this one, so this counts as unchecked.", "On 14 measured vertical detachment energies (two thirds of them of metal halides' closed-shell anions), ωB97M-V is off by a mean of 0.13 eV (2.7%), but that is too few to judge. It gave no value for 1 more. Its mean signed error is -2.0%, and its largest is 0.22 eV. Its differences between related molecules are 17% off, and 5 of the 5 that are clearly not zero have the right sign. The other methods' mean errors are PBE0-D3(BJ) 11.1% on 14, r²SCAN-D4 15.0% on 14, B2GP-PLYP-D3(BJ) 5.4% on 14, CCSD(T) 1.2% on 14.", "On 16 measured thresholds of dissociative ionisation (of halomethanes, three hydrides and three carbonyls), ωB97M-V is off by a mean of 0.25 eV (2.1%), which passes the limit of 3% that was set beforehand, as do its trends. It had no case like this one, so this counts as unchecked.", "Vertical affinities and the other thresholds have no check of their own."], "check_of_the_search": "120 of these molecules, of up to 25 atoms, were drawn at random and calculated again from other starts, with twice the search. Of 63 main-group ones, 59 kept their ionisation energies and adiabatic affinity within 0.05 eV (about 0.5% of an ionisation energy), and in 1 a value changed by over 0.2 eV or only one search found the ion. Of 57 with a transition metal, 54 kept their ionisation energies and adiabatic affinity within 0.05 eV (about 0.5% of an ionisation energy), and in none a value changed by over 0.2 eV or only one search found the ion.", "check_in_a_second_code": "Psi4 1.11 repeated ωB97M-V's single points for 56 small molecules drawn at random, from its own first guess and with no search for the electronic state. Of 99 adiabatic ionisation energies and affinities, 88 agree within 0.02 eV (about 0.2% of an ionisation energy, or 1% of an affinity), and 9 differ by over 0.1 eV. In 8 of those Psi4's total energies are the higher, as they would be if it stopped in a higher state. The median difference is 0.3 meV. ", "doubts": ["Some of these results are doubtful; see the notes after them."], "ionisation": {"vertical_ionisation_energy": {"eV": {"ωB97M-V": 8.5, "PBE0-D3(BJ)": 8.51, "r²SCAN-D4": 8.47, "B2GP-PLYP-D3(BJ)": 8.16, "CCSD(T)": 8.37}, "agreement": "They agree on its sign, and span 0.35 eV (4% of ωB97M-V's).", "of_which_eV": {"spin–orbit": 0.01}}, "adiabatic_ionisation_energy": {"eV": {"ωB97M-V": 8.38, "PBE0-D3(BJ)": 8.41, "r²SCAN-D4": 8.45, "B2GP-PLYP-D3(BJ)": 8.2, "CCSD(T)": 8.37}, "agreement": "They agree on its sign, and span 0.25 eV (3% of ωB97M-V's).", "of_which_eV": {"zero-point": 0.02, "spin–orbit": 0.01}}, "the_ion's_relaxation_from_the_neutral's_structure_in_ωB97M-V_eV": -0.14, "the_orbital_that_is_emptied_in_ωB97M-V": {"percent_on": {"Ru 4d": 38, "Ru 5s": 37, "O 2p": 20, "beyond the free atoms' filled and partly filled shells": 5}, "rms_radius_Å": 1.5, "without_that_electron_it_is_a": "singlet"}}, "attachment": {"vertical_electron_affinity": {"eV": {"ωB97M-V": 1.39, "PBE0-D3(BJ)": 1.37, "r²SCAN-D4": 1.4, "B2GP-PLYP-D3(BJ)": 1.47, "CCSD(T)": 1.58}, "agreement": "They agree on its sign, and span 0.21 eV (15% of ωB97M-V's).", "of_which_eV": {"spin–orbit": 0.01}}, "adiabatic_electron_affinity": {"eV": {"ωB97M-V": 1.55, "PBE0-D3(BJ)": 1.5, "r²SCAN-D4": 1.57, "B2GP-PLYP-D3(BJ)": 1.63, "CCSD(T)": 1.77}, "agreement": "They agree on its sign, and span 0.27 eV (17% of ωB97M-V's).", "of_which_eV": {"zero-point": 0.03, "spin–orbit": 0.03}}, "anion's_vertical_detachment_energy": {"eV": {"ωB97M-V": 1.64, "PBE0-D3(BJ)": 1.59, "r²SCAN-D4": 1.59, "B2GP-PLYP-D3(BJ)": 1.64, "CCSD(T)": 1.8}, "agreement": "They agree on its sign, and span 0.21 eV (13% of ωB97M-V's).", "of_which_eV": {"spin–orbit": 0.02}}, "the_ion's_relaxation_from_the_neutral's_structure_in_ωB97M-V_eV": -0.1, "the_extra_electron's_orbital_in_the_relaxed_anion_in_ωB97M-V": {"percent_on": {"Ru 5s": 49, "Ru 4d": 35, "O 2p": 14}, "rms_radius_Å": 1.8, "without_that_electron_it_is_a": "doublet"}}, "breaking": {"a_threshold_is": "The least energy that an electron has to bring, for two parts at rest in their lowest forms. An ion can appear later than that, since no barrier or rate of breaking is calculated, and attachment happens only at the molecule's resonances, which aren't calculated either. A negative threshold means that the step gives out energy. To break a bond into neutrals or an ion pair, an electron usually has to excite the molecule first, which can take several eV more than the energy given. Only the breaks that are listed were calculated, and another, such as one within a ligand or the loss of H2 or HX, may need less.", "breaks": [{"parts": [{"species": "Ru(OH)", "name": "hydroxoruthenium", "spins": {"Ru(OH)": "quartet", "Ru(OH)⁺": "quintet", "Ru(OH)⁻": "quintet"}, "in_ωB97M-V_eV": {"adiabatic ionisation energy": 7.68, "adiabatic electron affinity": 0.84}}, {"species": "O", "name": "oxygen atom", "spins": {"O": "triplet", "O⁺": "quartet", "O⁻": "doublet"}, "in_ωB97M-V_eV": {"adiabatic ionisation energy": 13.79, "adiabatic electron affinity": 1.47}}], "thresholds": [{"bond dissociation energy at 0 K": "RuO(OH) → Ru(OH) + O", "eV": {"ωB97M-V": 5.08, "PBE0-D3(BJ)": 5.02, "r²SCAN-D4": 5.44, "B2GP-PLYP-D3(BJ)": 5.54, "CCSD(T)": 5.55}, "agreement": "They agree on its sign, and span 0.53 eV (10% of ωB97M-V's).", "of_which_eV": {"zero-point": -0.1, "spin–orbit": -0.14}}, {"dissociative ionisation": "e⁻ + RuO(OH) → Ru(OH)⁺ + O + 2 e⁻", "eV": {"ωB97M-V": 12.76, "PBE0-D3(BJ)": 12.64, "r²SCAN-D4": 13.06, "B2GP-PLYP-D3(BJ)": 13.16, "CCSD(T)": 13.14}, "agreement": "They agree on its sign, and span 0.52 eV (4% of ωB97M-V's).", "of_which_eV": {"zero-point": -0.12, "spin–orbit": -0.03}, "dissociation_energy_of_RuO(OH)⁺_into_these_in_ωB97M-V_eV": 4.38}, {"dissociative ionisation": "e⁻ + RuO(OH) → Ru(OH) + O⁺ + 2 e⁻", "eV": {"ωB97M-V": 18.86, "PBE0-D3(BJ)": 18.85, "r²SCAN-D4": 19.12, "B2GP-PLYP-D3(BJ)": 19.18, "CCSD(T)": 19.05}, "agreement": "They agree on its sign, and span 0.33 eV (2% of ωB97M-V's).", "of_which_eV": {"zero-point": -0.1, "spin–orbit": -0.14}, "dissociation_energy_of_RuO(OH)⁺_into_these_in_ωB97M-V_eV": 10.48}, {"dissociative attachment": "e⁻ + RuO(OH) → Ru(OH)⁻ + O", "eV": {"ωB97M-V": 4.24, "PBE0-D3(BJ)": 4.13, "r²SCAN-D4": 4.39, "B2GP-PLYP-D3(BJ)": 4.55, "CCSD(T)": 4.31}, "agreement": "They agree on its sign, and span 0.42 eV (10% of ωB97M-V's).", "of_which_eV": {"zero-point": -0.13, "spin–orbit": -0.03}, "dissociation_energy_of_RuO(OH)⁻_into_these_in_ωB97M-V_eV": 5.79}, {"dissociative attachment": "e⁻ + RuO(OH) → Ru(OH) + O⁻", "eV": {"ωB97M-V": 3.61, "PBE0-D3(BJ)": 3.66, "r²SCAN-D4": 3.95, "B2GP-PLYP-D3(BJ)": 4.16, "CCSD(T)": 4.15}, "agreement": "They agree on its sign, and span 0.55 eV (15% of ωB97M-V's).", "of_which_eV": {"zero-point": -0.1, "spin–orbit": -0.15}, "dissociation_energy_of_RuO(OH)⁻_into_these_in_ωB97M-V_eV": 5.16}, {"ion pair": "e⁻ + RuO(OH) → Ru(OH)⁺ + O⁻ + e⁻", "eV": {"ωB97M-V": 11.29, "PBE0-D3(BJ)": 11.28, "r²SCAN-D4": 11.57, "B2GP-PLYP-D3(BJ)": 11.78, "CCSD(T)": 11.75}, "agreement": "They agree on its sign, and span 0.50 eV (4% of ωB97M-V's).", "of_which_eV": {"zero-point": -0.12, "spin–orbit": -0.03}}]}, {"parts": [{"species": "RuO", "name": "ruthenium monoxide", "spins": {"RuO": "quintet", "RuO⁺": "doublet", "RuO⁻": "quartet"}, "in_ωB97M-V_eV": {"adiabatic ionisation energy": 8.33, "adiabatic electron affinity": 1.32}}, {"species": "OH", "name": "hydroxyl radical", "spins": {"OH": "doublet", "OH⁺": "triplet", "OH⁻": "singlet"}, "in_ωB97M-V_eV": {"adiabatic ionisation energy": 12.98, "adiabatic electron affinity": 1.7}}], "thresholds": [{"bond dissociation energy at 0 K": "RuO(OH) → RuO + OH", "eV": {"ωB97M-V": 3.87, "PBE0-D3(BJ)": 3.54, "r²SCAN-D4": 3.54, "B2GP-PLYP-D3(BJ)": 3.84, "CCSD(T)": 3.96}, "agreement": "They agree on its sign, and span 0.42 eV (11% of ωB97M-V's).", "of_which_eV": {"zero-point": -0.14, "spin–orbit": -0.02}}, {"dissociative ionisation": "e⁻ + RuO(OH) → RuO⁺ + OH + 2 e⁻", "eV": {"ωB97M-V": 12.2, "PBE0-D3(BJ)": 12.35, "r²SCAN-D4": 12.68, "B2GP-PLYP-D3(BJ)": 12.28, "CCSD(T)": 12.49}, "agreement": "They agree on its sign, and span 0.48 eV (4% of ωB97M-V's).", "of_which_eV": {"zero-point": -0.13, "spin–orbit": -0.09}, "dissociation_energy_of_RuO(OH)⁺_into_these_in_ωB97M-V_eV": 3.82}, {"dissociative ionisation": "e⁻ + RuO(OH) → RuO + OH⁺ + 2 e⁻", "eV": {"ωB97M-V": 16.85, "PBE0-D3(BJ)": 16.5, "r²SCAN-D4": 16.54, "B2GP-PLYP-D3(BJ)": 16.77, "CCSD(T)": 16.89}, "agreement": "They agree on its sign, and span 0.39 eV (2% of ωB97M-V's).", "of_which_eV": {"zero-point": -0.18, "spin–orbit": -0.02}, "dissociation_energy_of_RuO(OH)⁺_into_these_in_ωB97M-V_eV": 8.46}, {"dissociative attachment": "e⁻ + RuO(OH) → RuO⁻ + OH", "eV": {"ωB97M-V": 2.55, "PBE0-D3(BJ)": 2.36, "r²SCAN-D4": 2.28, "B2GP-PLYP-D3(BJ)": 2.67, "CCSD(T)": 2.52}, "agreement": "They agree on its sign, and span 0.39 eV (15% of ωB97M-V's).", "of_which_eV": {"zero-point": -0.14, "spin–orbit": -0.03}, "dissociation_energy_of_RuO(OH)⁻_into_these_in_ωB97M-V_eV": 4.1}, {"dissociative attachment": "e⁻ + RuO(OH) → RuO + OH⁻", "eV": {"ωB97M-V": 2.16, "PBE0-D3(BJ)": 1.97, "r²SCAN-D4": 1.93, "B2GP-PLYP-D3(BJ)": 2.11, "CCSD(T)": 2.19}, "agreement": "They agree on its sign, and span 0.26 eV (12% of ωB97M-V's).", "of_which_eV": {"zero-point": -0.13, "spin–orbit": -0.02}, "dissociation_energy_of_RuO(OH)⁻_into_these_in_ωB97M-V_eV": 3.71}, {"ion pair": "e⁻ + RuO(OH) → RuO⁺ + OH⁻ + e⁻", "eV": {"ωB97M-V": 10.5, "PBE0-D3(BJ)": 10.77, "r²SCAN-D4": 11.07, "B2GP-PLYP-D3(BJ)": 10.54, "CCSD(T)": 10.71}, "agreement": "They agree on its sign, and span 0.57 eV (5% of ωB97M-V's).", "of_which_eV": {"zero-point": -0.12, "spin–orbit": -0.09}}]}], "notes": ["In ωB97M-V the lowest dissociative ionisation here is e⁻ + RuO(OH) → RuO⁺ + OH + 2 e⁻, at 12.20 eV. It's the lowest in the other methods too.", "In ωB97M-V the lowest dissociative attachment here is e⁻ + RuO(OH) → RuO + OH⁻, at 2.16 eV. It's the lowest in the other methods too."]}, "structures": [{"species": "RuO(OH)", "spin": "doublet", "⟨S²⟩_in_ωB97M-V": 0.75, "spins_relaxed": ["doublet", "quartet", "sextet"], "electronic_energies_of_other_low_spins_over_this_one_eV": {"quartet": {"ωB97M-V": 0.35, "PBE0-D3(BJ)": 0.12, "r²SCAN-D4": -0.03, "B2GP-PLYP-D3(BJ)": 0.34}}, "starts_relaxed": {"by the learned potential": 38, "by DFT": 16}, "in_ωB97X-D3(BJ)": {"parts": [{"part": "Ru", "count": 1, "Hirshfeld_charge_e": 0.46, "Hirshfeld_spin": 0.86}, {"part": "O", "count": 1, "distances_Å": {"Ru–O": 1.618}, "Hirshfeld_charge_e": -0.28, "Hirshfeld_spin": 0.13}, {"part": "OH", "count": 1, "distances_Å": {"Ru–O": 1.825}, "Hirshfeld_charge_e": -0.17, "Hirshfeld_spin": 0.01}], "angles_degrees": {"O–Ru–O": [159]}, "zero_point_energy_eV": 0.426, "harmonic_wavenumbers_cm⁻¹": "141 416 516 742 1101 3957", "atoms_Å": "Ru 0.000 0.000 0.000; O -0.817 -0.369 -1.348; O 0.308 0.457 1.739; H -0.034 0.673 2.606"}}, {"species": "RuO(OH)⁺", "spin": "singlet", "spins_relaxed": ["singlet", "triplet", "quintet"], "starts_relaxed": {"by the learned potential": 60, "by DFT": 14}, "in_ωB97X-D3(BJ)": {"parts": [{"part": "Ru", "count": 1, "Hirshfeld_charge_e": 1.06}, {"part": "O", "count": 1, "distances_Å": {"Ru–O": 1.569}, "Hirshfeld_charge_e": -0.08}, {"part": "OH", "count": 1, "distances_Å": {"Ru–O": 1.778}, "Hirshfeld_charge_e": 0.01}], "angles_degrees": {"O–Ru–O": [165]}, "zero_point_energy_eV": 0.45, "harmonic_wavenumbers_cm⁻¹": "123 610 643 860 1218 3810", "atoms_Å": "Ru 0.000 0.000 0.000; O -0.966 -1.168 -0.408; O 1.033 1.153 0.875; H 1.493 1.594 1.604"}}, {"species": "RuO(OH)⁻", "spin": "singlet", "spins_relaxed": ["singlet", "triplet", "quintet"], "electronic_energies_of_other_low_spins_over_this_one_eV": {"quintet": {"ωB97M-V": 0.17, "PBE0-D3(BJ)": -0.03, "r²SCAN-D4": 0.03, "B2GP-PLYP-D3(BJ)": 0.39}, "triplet": {"ωB97M-V": 0.18, "PBE0-D3(BJ)": 0.04, "r²SCAN-D4": -0.08, "B2GP-PLYP-D3(BJ)": 0.32}}, "starts_relaxed": {"by the learned potential": 64, "by DFT": 18}, "in_ωB97X-D3(BJ)": {"parts": [{"part": "Ru", "count": 1, "Hirshfeld_charge_e": -0.2}, {"part": "O", "count": 1, "distances_Å": {"Ru–O": 1.664}, "Hirshfeld_charge_e": -0.47}, {"part": "OH", "count": 1, "distances_Å": {"Ru–O": 1.891}, "Hirshfeld_charge_e": -0.34}], "angles_degrees": {"O–Ru–O": [156]}, "zero_point_energy_eV": 0.391, "harmonic_wavenumbers_cm⁻¹": "155 225 426 603 931 3974", "atoms_Å": "Ru 0.000 0.000 0.000; O -0.400 0.429 1.558; O 0.619 0.281 -1.765; H 0.911 1.111 -2.136"}}], "notes_on_the_results": {"doubts": ["ωB97M-V is 0.55 eV from CCSD(T) for e⁻ + RuO(OH) → Ru(OH) + O⁻ (and over 0.35 eV for 3 more thresholds), so the main value is unsure.", "CCSD(T) is unsure, since its triples move it by 1.00 eV for e⁻ + RuO(OH) → Ru(OH)⁺ + O + 2 e⁻ (and over 0.6 eV for 6 more thresholds).", "The methods disagree on the spin of RuO(OH): the quartet is lower in r²SCAN-D4, by up to 0.03 eV. The relaxed RuO(OH) is taken as the doublet in every method.", "The methods disagree on the spin of RuO(OH)⁻: the quintet is lower in PBE0-D3(BJ), by up to 0.03 eV. The relaxed RuO(OH)⁻ is taken as the singlet in every method.", "The methods disagree on the spin of RuO(OH)⁻: the triplet is lower in r²SCAN-D4, by up to 0.08 eV. The relaxed RuO(OH)⁻ is taken as the singlet in every method.", "The triplet of Ru(OH)⁻ lies too close to its quintet to be sure of its spin.", "The methods disagree on the spin of RuO⁺: the quartet is lower in PBE0-D3(BJ) and r²SCAN-D4, by up to 0.39 eV. The relaxed RuO⁺ is taken as the doublet in every method.", "In the reference determinant of CCSD(T), RuO⁺ is a mixture of spins (⟨S²⟩ is 1.04, against 0.75 for a pure doublet), which makes CCSD(T) less sure.", "In the reference determinant of B2GP-PLYP-D3(BJ), RuO⁻ is a mixture of spins (⟨S²⟩ is 4.10, against 3.75 for a pure quartet), which makes B2GP-PLYP-D3(BJ) less sure."]}, "run_times": ["search over shapes, conformers and spins, with the learned potential OrbMol-v2, 2 runs (3 to 4 atoms): 13 to 19 s each on 4 vCPUs (AMD EPYC, Intel Xeon).", "ωB97X-D3(BJ) relaxations of a neutral species, with its vibrations, and its single points in four functionals and with spin–orbit coupling, and its ions at that structure, its Hartree–Fock orbitals and its dipole in small fields, in PySCF, 5 runs (1 to 4 atoms): 21 to 754 s each on 4 vCPUs (AMD EPYC).", "CCSD(T) in a quadruple-zeta basis, in PySCF, 12 runs (2 to 4 atoms): 57 to 252 s each on 8 vCPUs (AMD EPYC, Intel Xeon).", "search over the ions' shapes, conformers and spins, with the learned potential OrbMol-v2, 2 runs (3 to 4 atoms): 16 to 43 s each on 4 vCPUs (AMD EPYC).", "ωB97X-D3(BJ) relaxations of a cation, with its vibrations, and its single points in four functionals and with spin–orbit coupling, in PySCF, 5 runs (1 to 4 atoms): 7 to 346 s each on 4 vCPUs (AMD EPYC, Intel Xeon).", "ωB97X-D3(BJ) relaxations of an anion, with its vibrations, and its single points in four functionals and with spin–orbit coupling, in PySCF, 5 runs (1 to 4 atoms): 10 to 601 s each on 4 vCPUs (AMD EPYC, Intel Xeon).", "CCSD(T) in a quadruple-zeta basis, in PySCF, 6 runs (1 to 2 atoms): 5 to 10 s each on 4 vCPUs (AMD EPYC)."]}